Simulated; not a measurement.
{"formula": "CaPdAl9", "space_group": "P6_3/mmc", "property": "electric field gradients and quadrupole couplings", "method": {"name": "r²SCAN", "program": "our DFT code", "known_error": "In our tests on 74 crystals, 83 quadrupole couplings of various elements lay typically 10% from the measured ones, and within 25% four times in five, though small ones can be far off."}, "notes": ["The gradients are for atoms at rest. Vzz is the tensor's principal value of largest size. A coupling is the size of eQVzz/h, for the isotope's tabulated quadrupole moment Q (Stone, IAEA, INDC(NDS)-0833, 2021). A site's number counts its element's sites in the structure's order.", "The gradient at Pd is what is left of large parts that cancel. In our repeats of gradients over 0.3 × 10²¹ V/m² that passed our other checks, our DFT code's and VASP's sizes differed by over a quarter at 3 of 36 sites of Pd and 12 of 55 of Pt."], "caution": "Some of these results are doubtful; see the notes after them.", "values": {"sites": {"Ca": {"Vzz_1e21_V_per_m2": -0.91, "asymmetry": 0.0, "isotope": "43Ca", "quadrupole_coupling_size_MHz": 0.895, "highest_NQR_line_MHz": 0.192}, "Pd": {"Vzz_1e21_V_per_m2": -1.79, "asymmetry": 0.0, "isotope": "105Pd", "quadrupole_coupling_size_MHz": 28.6, "highest_NQR_line_MHz": 8.58}, "Al1": {"Vzz_1e21_V_per_m2": 1.91, "asymmetry": 0.36, "Vzz_axis": "at right angles to c", "isotope": "27Al", "quadrupole_coupling_size_MHz": 6.77, "highest_NQR_line_MHz": 1.98}, "Al2": {"Vzz_1e21_V_per_m2": 0.9, "asymmetry": 0.42, "Vzz_axis": "at 88° to its shortest bond (to Pd)", "isotope": "27Al", "quadrupole_coupling_size_MHz": 3.18, "highest_NQR_line_MHz": 0.924}}}, "structure": {"cell": {"a": 7.578, "c": 8.111}, "sites": [["Ca", "2b", 0, 0, 0.25], ["Pd", "2c", "1/3", "2/3", 0.25], ["Al", "6h", 0.5288, 0.0576, 0.25], ["Al", "12k", 0.2064, 0.4128, 0.0102]], "relaxed_in": "r²SCAN", "starting_structure": "a guess, made by putting other elements into another crystal's structure, and relaxing or resizing it with learned potentials"}, "ground_state": {"method": "r²SCAN", "program": "our DFT code", "energy_above_hull_meV_per_atom": 40, "magnetic_order": "none"}, "notes_on_the_results": {"notes": ["By Löwdin's projections, Al1's p orbital along the axis of Vzz holds 0.65 electrons, and the two across it 0.71 each on average; Al2's p orbital along the axis of Vzz holds 0.73 electrons, and the two across it 0.75 each on average. These counts move charge from anions to cations, so they compare only between sites with like neighbours, and to about 0.03 electron. In our tests an imbalance of under 0.2 electron followed the gradient poorly.", "At Ca and Pd, a coarser mesh of k-points may change the gradient by up to a quarter, or by 0.04 × 10²¹ V/m² where it is small."]}, "run_times": {"this_property": ["Our DFT code, r²SCAN single point with electric field gradients, 2 runs (22 atoms): 7 s (294 k-points) and 10 s (648 k-points) on 16 vCPUs (AMD EPYC).", "Our DFT code, r²SCAN single point (22 atoms, 294 k-points): 10 s on 16 vCPUs (Intel Xeon).", "Together these used 7.2 vCPU-minutes."]}}